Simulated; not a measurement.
{"formula": "CsBa2PuO5", "space_group": "Immm", "property": "electric field gradients and quadrupole couplings", "method": {"name": "r²SCAN+U (U = 1 eV on Pu)", "program": "dft", "known_error": "In our tests on 74 crystals, none a known magnet or with a U, 83 quadrupole couplings lay typically 10% from the measured ones, but small ones can be far off, and in four salts with nearly degenerate d orbitals Fe's Mössbauer splittings were mostly 1.6 to 3 times too large."}, "notes": ["The gradients are for atoms at rest. Vzz is the tensor's principal value of largest size. A coupling is the size of eQVzz/h, for the isotope's tabulated quadrupole moment Q (Stone, IAEA, INDC(NDS)-0833, 2021). A site's number counts its element's sites in the structure's order.", "Spin–orbit coupling is left out, which can move the gradients at and beside Pu. In our tests it moved some heavy elements' by next to nothing, and Bi's in Bi₂Se₃ by over half.", "The remaining notes are on the crystal's structure and ground state.", "With spin–orbit coupling a gap in r²SCAN+U is usually too narrow, so it needn't be nearer the real one than the gap without.", "r²SCAN+U can choose the wrong magnetic order, or give one to a crystal that really has none."], "caution": "Some of these results are doubtful; see the notes after them.", "values": {"sites": {"Cs": {"Vzz_1e21_V_per_m2": 16.4, "asymmetry": 0.29, "isotope": "133Cs", "quadrupole_coupling_size_MHz": 1.36, "highest_NQR_line_MHz": 0.288}, "Ba": {"Vzz_1e21_V_per_m2": 9.17, "asymmetry": 0.41, "isotope": "137Ba", "quadrupole_coupling_size_MHz": 52.3, "highest_NQR_line_MHz": 26.9}, "Pu": {"Vzz_1e21_V_per_m2": null}, "O1": {"Vzz_1e21_V_per_m2": 3.06, "asymmetry": 0.22, "Vzz_axis": "along a (towards a neighbouring Pu)", "isotope": "17O", "quadrupole_coupling_size_MHz": 1.89, "highest_NQR_line_MHz": 0.563}, "O2": {"Vzz_1e21_V_per_m2": 2.06, "asymmetry": 0.9, "isotope": "17O", "quadrupole_coupling_size_MHz": 1.27, "highest_NQR_line_MHz": 0.342}}}, "structure": {"cell": {"a": 4.405, "b": 6.703, "c": 12.193}, "sites": [["Cs", "2a", 0, 0, 0], ["Ba", "4j", 0.5, 0, 0.2738], ["Pu", "2c", 0.5, 0.5, 0], ["O", "2d", 0.5, 0, 0.5], ["O", "8l", 0, 0.2112, 0.3694]], "relaxed_in": "r²SCAN+U (U = 1 eV on Pu)", "starting_structure": "a calculated one from the Alexandria database"}, "ground_state": {"method": "r²SCAN+U", "program": "dft", "energy_above_hull_meV_per_atom": 0, "magnetic_order": "antiferromagnetic"}, "notes_on_the_results": {"notes": ["In 10²¹ V/m², Vzz comes out as −24.2 (asymmetry 0.64) at Pu. That isn't given as a value, since the f shell may be partly filled, and this calculation can't be relied on for which of its orbitals are filled.", "By Löwdin's projections, O1's p orbital along the axis of Vzz holds 1.53 electrons, and the two across it 1.65 each on average; O2's p orbital along the axis of Vzz holds 1.55 electrons, and the two across it 1.65 each on average. These counts move charge from anions to cations, so they compare only between sites with like neighbours, and to about 0.03 electron. In our tests an imbalance of under 0.2 electron followed the gradient poorly.", "The gradients are those of the magnetic state, whose order, uneven filling of the orbitals or slight distortion can give a site a gradient or an asymmetry that the structure's symmetry forbids. Where it makes a site's atoms differ, the largest is given. Vzz runs from +1.90 to +2.06 at O2. An NQR line leaves out the hyperfine field of that order, which would split it.", "Where the asymmetry is near 1, Vzz's sign and axis say little.", "The remaining notes are on the crystal's structure and ground state.", "The ground state's moments on plutonium are the spins alone, without the orbital moments that spin–orbit coupling brings. The real moments on plutonium, and their order, may be quite different, or they may vanish.", "An order of the f orbitals strains the crystal by up to 0.2% and shifts atoms by up to 0.02 Å, which is averaged out in the structure that is given.", "The electrons with a U may settle in several states, and this is the lowest that a search found in this cell."]}, "run_times": {"this_property": ["r²SCAN+U single point with electric field gradients (18 atoms, 144 k-points, spin-polarised): 2.3 min on 16 vCPUs (Intel Xeon).", "r²SCAN+U single point (18 atoms, 144 k-points, spin-polarised): 3.8 min on 16 vCPUs (Intel Xeon).", "Together these used 99 vCPU-minutes."]}}